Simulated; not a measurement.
{"material": "amorphous Ge₃₈Ga₆S₃₃Se₂₃", "family": "chalcogenide glasses", "design": {"Ge": 38, "As": 0, "Sb": 0, "Si": 0, "Ga": 6, "chalcogens": {"S": 59, "Se": 41}}, "nominal_atomic_percent": {"Ge": 38, "Ga": 6, "S": 33.04, "Se": 22.96}, "method": "A learned potential (a NEP fitted to r²SCAN-D3) cooled 16 melts of about 400 atoms from 1400 K at 0.5 K/ps in LAMMPS. The melts were cooled under 0.1 GPa, which was then released. The densities and neighbours are the potential's, at 300 K, over the 16 that stayed amorphous. The mean coordination counts an atom's neighbours, which lie within 1.18 times the sum of the covalent radii. The neighbours are counted in the same way. The rest are means over small cells, which the potential quenched faster. r²SCAN-D3 in the DFT code relaxed the atoms without spin, in a cell whose volume the potential had set, and HSE06 was run on the result. A gap lies between a cell's highest filled and lowest empty levels at Γ. The gap without tail states leaves about four orbitals per hundred atoms out of each band. The formation energy is from the elements' crystals, with no correction. The quench is many orders of magnitude faster than any real melt's, and the glass has no hydrogen or pores, so a deposited film may be denser or lighter. This composition may crystallise or unmix when it is really melted. In tests r²SCAN-D3 lowered the potential's resting cells by 20 to 75 meV/atom, so the potential's structures are approximate.", "check_against_measurements": {"summary": "This method's density was compared with 44 bulk chalcogenide glasses. It was 5% low on average and 12% low at worst, and a change between any two was off by 4.4% (root mean square). Between like glasses of one series it did no better than keeping the volume of an atom constant. The error follows the composition, for a reason that is unchecked. Ge–As–Se glasses with at most 25% Ge and at least 60% Se were 6 to 10% too light and GeS₂ 12%, while selenides with 33 to 40% Ge were within 2%, glasses with Ga within about 3%, and tellurides 0 to 5% too light. The number density is the same quantity over the known mean mass, so it has the same errors. No deposited film was compared, and nor was any gap, formation energy or coordination number.", "properties": {"density": {"bar": "met", "least_change_taken_as_resolved": "13%"}, "number density": {"bar": "met", "least_change_taken_as_resolved": "13%"}}}, "density_g_per_cm3": {"mean": 3.92, "standard_error": 0.006}, "atoms_per_nm3": {"mean": 39.015, "standard_error": 0.064}, "mean_coordination": {"mean": 2.904, "standard_error": 0.005}, "formation_energy_ev_per_atom": {"mean": -0.258, "standard_error": 0.005}, "r2scan_gap_ev": {"mean": 0.933, "standard_error": 0.097}, "r2scan_gap_without_tail_states_ev": {"mean": 1.786, "standard_error": 0.027}, "hse06_gap_ev": {"mean": 1.307, "standard_error": 0.113}, "hse06_gap_without_tail_states_ev": {"mean": 2.251, "standard_error": 0.024}, "each_glass_density_g_per_cm3": [3.882, 3.912, 3.957, 3.936, 3.933, 3.884, 3.917, 3.938, 3.923, 3.905, 3.939, 3.945, 3.886, 3.924, 3.955, 3.884], "neighbours": {"Ga": {"Ge": {"number": 0.036, "distance_angstrom": 2.486}, "S": {"number": 2.711, "distance_angstrom": 2.304}, "Se": {"number": 1.253, "distance_angstrom": 2.427}}, "Ge": {"Ga": {"number": 0.006, "distance_angstrom": 2.486}, "Ge": {"number": 0.63, "distance_angstrom": 2.562}, "S": {"number": 1.618, "distance_angstrom": 2.337}, "Se": {"number": 1.256, "distance_angstrom": 2.478}}, "S": {"Ga": {"number": 0.492, "distance_angstrom": 2.304}, "Ge": {"number": 1.861, "distance_angstrom": 2.337}}, "Se": {"Ga": {"number": 0.327, "distance_angstrom": 2.427}, "Ge": {"number": 2.08, "distance_angstrom": 2.478}}}, "small_cells": {"asked": 6, "relaxed": 6, "with_hse06": 6, "whose_relaxation_ended_early": 0, "with_crystalline_order": 0}, "run_times": ["a learned potential's quench at 0.5 K/ps in LAMMPS, 4 melts to a run, 4 runs (400 to 402 atoms): 5,203 to 5,477 s each on 4 vCPUs (Intel Xeon).", "a learned potential's quench of 6 small cells in LAMMPS (78 atoms): 190 s on 4 vCPUs (Intel Xeon).", "r²SCAN-D3 relaxation, 6 runs (78 to 81 atoms): 93 to 429 s each on 16 vCPUs (AMD EPYC, Intel Xeon).", "r²SCAN-D3 single point, 6 runs (78 to 81 atoms): 9 to 33 s each on 16 vCPUs (AMD EPYC, Intel Xeon).", "HSE06 single point, 6 runs (78 to 81 atoms): 33 to 59 s each on 16 vCPUs (AMD EPYC, Intel Xeon)."]}